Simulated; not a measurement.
{"formula": "V4AuAlC2", "space_group": "P-6m2", "property": "relaxed structure and formation energy", "method": {"name": "r²SCAN", "program": "dft", "known_error": "On alloys and other crystals with few anions or none in our tests, it missed measured formation enthalpies by 0.05 eV per atom and volumes by 1.5% on average. Its competing phases and elements may have used any of our builds. Put on one zero, their energies agreed within 0.13 meV per atom in nine of ten, but about one magnetic run in fifty ended in another state."}, "notes": ["A learned potential took the relaxation's first steps, and DFT finished it. No distortion of lower symmetry was looked for, except any that an order of spins or orbitals brings, so the crystal may be unstable against one.", "The values with spin–orbit coupling rest on a further run, with no atom moved. All the others leave it out.", "The hull is built from a list of measured and predicted phases of these elements, in the same method. Most of those were relaxed by a learned potential and then loosely by DFT, which in a few left the potential's cell as it was.", "In our tests the cohesive energies of 22 transition metals missed by 0.4 eV per atom on average, and a compound carries its elements' errors in proportion.", "The states at the Fermi level are averaged over about 0.1 eV.", "A label such as V1 counts that element's sites, in the structure's order.", "Our list of phases has no other structure of this formula, so none was compared."], "structure": {"cell": {"a": 2.917, "c": 13.154}, "sites": [["V", "2g", 0, 0, 0.336], ["V", "2h", "1/3", "2/3", 0.1704], ["Au", "1a", 0, 0, 0], ["Al", "1d", "1/3", "2/3", 0.5], ["C", "2i", "2/3", "1/3", 0.2519]], "relaxed_in": "r²SCAN", "before_relaxation": {"source": "a calculated one, made by putting other elements into a structure from the Materials Project or the Crystallography Open Database and relaxing it with the learned potential PET-OMat", "space_group": "P-6m2", "cell": {"a": 2.933, "c": 13.227}, "sites": [["V", "2g", 0, 0, 0.3364], ["V", "2h", "1/3", "2/3", 0.1705], ["Au", "1a", 0, 0, 0], ["Al", "1d", "1/3", "2/3", 0.5], ["C", "2i", "2/3", "1/3", 0.2527]]}}, "values": {"formation_energy_eV_per_atom": -0.515, "energy_above_hull_meV_per_atom": 22, "cohesive_energy_eV_per_atom": 5.63, "band_gap_eV": 0.0, "states_at_fermi_level_per_eV_per_atom": 0.48, "unenhanced_sommerfeld_coefficient_mJ_per_K2_per_mol_of_atoms": 1.13, "density_g_per_cm3": 7.74, "volume_Å3_per_atom": 12.11, "magnetic_order": "none", "formation_energy_with_spin_orbit_eV_per_atom": -0.524, "band_gap_with_spin_orbit_eV": 0.0, "states_at_fermi_level_with_spin_orbit_per_eV_per_atom": 0.47, "dimensions_of_bonding": 3, "is_polar": false, "nearest_neighbours_Å": {"V–C": 2.0, "V–Al": 2.74, "V–Au": 2.8}, "neighbours": {"V1": "3 C at 2.01 Å, 3 Al at 2.74 Å and 9 V (3 at 2.75 and 6 at 2.92 Å)", "V2": "3 C at 2.00 Å, 9 V (3 at 2.75 and 6 at 2.92 Å) and 3 Au at 2.80 Å", "Au": "6 V at 2.80 Å and 6 Au at 2.92 Å [anticuboctahedron]", "Al": "6 V at 2.74 Å and 6 Al at 2.92 Å [anticuboctahedron]", "C": "6 V (3 at 2.00 and 3 at 2.01 Å) [CV₆ octahedron, angles 87 to 94°]"}, "lowest_mixture_of_other_formulas": [{"formula": "VAuAl", "space_group": "P6_3/mmc", "share_of_atoms": 0.375, "formation_energy_eV_per_atom": -0.397, "structure_is_from": "our own calculations"}, {"formula": "V6C5", "space_group": "P3_112", "share_of_atoms": 0.344, "formation_energy_eV_per_atom": -0.662, "structure_is_from": "the Materials Project"}, {"formula": "V2C", "space_group": "Pnma", "share_of_atoms": 0.281, "formation_energy_eV_per_atom": -0.572, "structure_is_by_analogy": true}], "energy_above_that_mixture_meV_per_atom": 22}, "notes_on_the_results": {"notes": ["Through its 3 C, each V shares edges with 3 V, and corners with 9 V (V–C–V 93 to 179°). That count leaves out Au and Al.", "The formation energy is relative to bcc V, fcc Au, fcc Al and graphite.", "The V₂C in the mixture lies 9 meV per atom below a measured form, which is in space group Pbcn (COD 1533881).", "No lower state came from starting with parallel or opposed spins."]}, "run_times": {"relaxation_and_ground_state": ["r²SCAN single point, 12 runs: from 9 s (8 atoms, 432 k-points, light settings) to 38 s (16 atoms, 288 k-points, spin-polarised, light settings) on 4 vCPUs (AMD EPYC), summing to 3.1 min.", "r²SCAN single point, 4 runs (16 atoms, 288 k-points, spin-polarised, light settings): 21 to 23 s each on 16 vCPUs (AMD EPYC), summing to 88 s.", "r²SCAN relaxation (8 atoms, 507 k-points, 5 steps): 16 s on 4 vCPUs (AMD EPYC).", "r²SCAN single point with band energies (8 atoms, 588 k-points, bands at 174 k-points): 21 s on 4 vCPUs (AMD EPYC).", "r²SCAN single point with density of states (8 atoms, 300 k-points, 2,400-point k-mesh for the density of states): 12 s on 4 vCPUs (AMD EPYC).", "r²SCAN+SOC single point with density of states (8 atoms, 300 k-points, 2,400-point k-mesh for the density of states): 17 s on 16 vCPUs (AMD EPYC).", "Together these used 44 vCPU-minutes."]}}